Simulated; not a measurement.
{"formula": "Ni8As2P", "space_group": "C2/m", "property": "optical response and colour of a metal", "method": {"name": "r²SCAN", "program": "dft", "known_error": "In our tests on 21 metals, its reflectance near 633 nm missed the measured one by 4 percentage points in the median, but by 19 to 28 in copper, TiN and AuAl₂, and in an earlier test by 38 in VN."}, "notes": ["The spectrum is that of independent particles, without local fields or spin–orbit coupling. The free electrons' damping isn't calculated, but taken as 0.1 eV. The transitions between bands are smeared by 0.1 eV, and their lifetimes, which would smooth peaks and dips, are left out.", "A reflectance is a flat surface's at normal incidence, and the colour is that of its mirror reflection in daylight. They and ε are means over polarisations. The film is free-standing and has that mean ε, and the sunlight is AM1.5G. The sphere is far smaller than the wavelength, and a value for a range is a mean over photon energy.", "The lowest plasmon is taken as the first energy at which ε₁ rises through zero with an ε₂ under 2, or under 5 if that zero is sharp. The strongest peak of energy loss can lie far higher. Over 8 eV ε₁ often grazes zero, so the plasmon can be many eV wide, and another zero could have counted. Its energy hasn't been tested against measurement."], "structure": {"cell": {"a": 12.767, "b": 3.754, "c": 5.722, "beta": 114.22}, "sites": [["Ni", "4i", 0.0856, 0, 0.4309], ["Ni", "4i", 0.166, 0, 0.939], ["Ni", "4i", 0.3085, 0, 0.7141], ["Ni", "4i", 0.4716, 0, 0.181], ["As", "4i", 0.3255, 0, 0.3264], ["P", "2a", 0, 0, 0]], "relaxed_in": "r²SCAN", "starting_structure": "a calculated one from the Alexandria database"}, "values": {"unscreened_plasma_energy_of_free_electrons_eV": 3.26, "least_unscreened_plasma_energy_over_polarisations_eV": 2.67, "polarisation_of_plasmon_and_onset": "in the direction in which the crystal conducts best", "lowest_plasmon_eV": 20.36, "interband_onset_eV": null, "reflectance_percent": {"450 nm": 45, "550 nm": 52, "633 nm": 58, "650 nm": 58}, "permittivity_at_633_nm": {"ε1": -4.1, "ε2": 19}, "interband_ε2": {"0.5 eV": 78, "0.75 eV": 42, "1 eV": 36, "1.25 eV": 34, "1.5 eV": 29, "2 eV": 18, "3 eV": 11, "5 eV": 6.9}, "plasmonic_quality_−ε1/ε2_at_633_nm": 0.21, "colour_CIELAB": {"L*": 78, "a*": 2, "b*": 8, "C*": 8}, "sunlight_absorbed_by_an_opaque_piece_percent": 42, "daylight_through_a_10_nm_film_percent": 29, "width_of_hyperbolic_range_eV": 0.0, "absorption_of_a_small_sphere_in_water_um2_per_um3": {"400 to 700 nm": 18, "700 to 1350 nm": 4.8}, "mean_interband_ε2_from_800_to_2500_nm": 40}, "ground_state": {"method": "r²SCAN", "program": "dft", "energy_above_hull_meV_per_atom": 34, "magnetic_order": "none"}, "notes_on_the_results": {"notes": ["The free electrons' plasma energy is 3.26 eV (3.5 along b, 3.5 along c and 2.7 perpendicular to the bc plane). The plasmon is given for light polarised in the direction in which the crystal conducts best. That polarisation's ε₁ first rises through zero at 2.97 eV, but with an ε₂ of 11 that is too damped to count as a plasmon. The lowest zero that is sharp, or has little loss, is the plasmon at 20.36 eV.", "Up to 8 eV, the mean ε₂ of the transitions between bands has a local peak of 7.6 at 6.2 eV. For light polarised in the direction in which the crystal conducts best, the ε₂ of the transitions between bands is already over 1 at 0.3 eV, the lowest energy that is looked at, so no onset is given. A clear window, in which it stays under 1 just above the plasmon, is looked for only where the plasmon lies under 5 eV.", "The absorption of a small sphere of it in water has no strong, clear peak between 0.5 and 5 eV, but rises to 61 μm² per μm³ by 5 eV. The sphere's plasmon needs ε₁ near −3.5 and a small ε₂.", "From 2.40 eV to 3.48 eV, ε₁ is negative for one polarisation and positive for another, and that is the widest of several such stretches. But to count as hyperbolic it has to be larger in size than ε₂ in both, and no such range is 0.05 eV wide. Within that stretch it comes nearest at 2.65 eV, where ε is −1.9 + 12i at 16° from c and 1.8 + 11i at 40° from a."]}, "run_times": {"this_property": ["r²SCAN single point with independent-particle optics (11 atoms, 480 k-points, 240-point k-mesh for the optics, 173 bands, k·p interpolation between the k-points): 39 s on 16 vCPUs (AMD EPYC)."]}}